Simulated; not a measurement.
{"property": "adsorption energy beyond DFT", "adsorbate": "SiMe3(OMe)", "adsorbate_name": "methoxytrimethylsilane", "adsorbate_formula": "C4H12OSi", "surface": "dried amorphous SiO₂, with strained, exposed Si and 1.4 free OH per nm²", "series": ["Adsorption of trimethylsilyl compounds, Me3SiX, on dried amorphous SiO₂, with strained, exposed Si and 1.4 free OH per nm², changing the group X", "Adsorption of SiMe3(OMe) on amorphous SiO₂, changing how the surface is ended"], "definition": "The energy of the slab with one adsorbate, less those of the relaxed clean slab and the free adsorbate, so that a negative one means binding. It has no zero-point, thermal or spin–orbit term.", "slab": "The slab was cut from a glass that the learned potential PET-MAD-S 1.6 quenched from the melt, and that r²SCAN+rVV10 relaxed to zero stress. Its lower part is held, and the cut bonds there are capped with H or OH. That potential chose which silanols to condense, and annealed the top, and r²SCAN+rVV10 then chose among several forms. Its cell has 58 O, 29 Si and 8 H, and one adsorbate on one side, which is 0.69 per nm².", "structures": "A value beyond DFT is from single points in our DFT code on r²SCAN+rVV10's lattice and structures, and not at its own minimum. The structure with the adsorbate is the lowest found in which it stays whole, from poses that learned potentials proposed. Its O is bonded to 1 Si of the surface.", "methods": {"RPA": "Exact exchange and the RPA's correlation on PBEsol's orbitals, with PAW, cutoffs of 570 eV for the orbitals and 200 eV for the response, and our DFT code's own corrections for that cutoff and for the mesh. It takes the whole slab, without spin, in a cell 24 Å high, with the Γ point, and the free adsorbate in a box. rSE adds renormalised single excitations.", "CCSD(T)-corrected": "The slab's value in RPA+rSE, plus CCSD(T)'s less RPA+rSE's on the slab's atoms that lie round the adsorbate, which are cut alike from the clean slab. With H on their 19 cut bonds they make a cluster of 3 separate pieces, H14O8Si7, H4Si and H2O. CCSD(T) is MP2, extrapolated from triple- and quadruple-zeta sets with half of the counterpoise correction, plus its difference from MP2 in the smaller set, with frozen cores, frozen natural orbitals and a tolerance of 1 meV. The sets are correlation-consistent, with diffuse functions on O. The cluster's RPA is extrapolated like its MP2, and its functionals take the larger set.", "the functionals": "Plane-wave PAW DFT in our DFT code, with a dipole correction and Gaussian smearing of 0.01 eV, extrapolated to none. r²SCAN+rVV10 relaxed the slabs at a cutoff of 570 eV with the Γ point. rev-vdW-DF2, RPBE-D3, HSE06-D3 and ωB97M-V are self-consistent single points on those structures, at 510 eV (570 for ωB97M-V). D3 is the dftd3 library's, with zero damping for RPBE and Becke–Johnson damping for HSE06. VASP 6.6.1 repeated the main single points at 600 eV, from two starts of the spins and with a free moment. The free adsorbate is in a box, at Γ, relaxed from a conformer that the learned potential OrbMol chose. Our DFT code's cutoffs are the middle of a smooth edge, and its single points have its search for lower electronic states. The slab's runs have no spin, and that with the adsorbate was tested for a magnetic state."}, "known_errors": {"beyond DFT": "This sort of face and adsorbate is unchecked against measurements. Against 14 measured energies of small molecules on hydroxylated silica, CCSD(T)-corrected erred by 0.43 eV (79%) on average, nearly all by binding too strongly, which missed our marks; r²SCAN+rVV10 erred by 0.51 eV (95%) in the same cases. All but one set a powder against the best site of one patch of glass, which is a hollow or a strained Si. In tests of convergence alone, a finer mesh or a higher response cutoff moved the RPA by 0.01 eV (1%) on average. A larger cluster moved the corrected value by 0.01 eV (1%). It also keeps the difference between RPA+rSE in plane waves and in Gaussians, which was 0.02 eV (2%) on average and 0.09 eV at most.", "the functionals": "Against 14 measured energies of small molecules on hydroxylated silica, r²SCAN+rVV10 failed our check. It missed them by 0.51 eV on average (95% of their mean), mostly binding too strongly, and changes between like cases by 0.30 eV (326%). The other methods' errors in the energies were 83% in rev-vdW-DF2, 78% in RPBE-D3, 101% in HSE06-D3 and 93% in ωB97M-V. All but one of those cases set a powder against the best site of a small patch of glass, which has deep hollows and strained Si. They leave out additions across a Si–O bond, by a rule made after the first results. On quartz, the one crystal, r²SCAN+rVV10's error was 5%. None of those adsorbates had Si. In 76 adsorptions of molecules on silicon and, less often, its oxide and nitride, mostly weak ones, the mean differences from our values corrected to CCSD(T) were 8% (0.05 eV) for r²SCAN+rVV10, 10% for rev-vdW-DF2, 12% for ωB97M-V, 15% for RPBE-D3 and 17% for HSE06-D3. In 70 random cases, two searches that were at least as thorough as this one differed by over 0.05 eV in five (by up to 1.2 eV, or about 50%), and in a sixth only one of them found a minimum with the molecule whole. So a lower structure is missed in a few per cent or more. In 25 cases, 1.3 to 2 times the area moved the energy by 0.02 eV on average (1%), and 0.19 at most. In 27 cases on nine crystalline faces, a slab half as thick again moved it by 0.01 eV on average (1%) and 0.08 at most, but on rutile TiO₂(110) the thickness moved it by up to 0.3 eV (12%). "}, "notes": ["This is one patch of 1.5 nm² of one glass, whose sites differ from each other and from other patches'. It has strained small rings, and hollows about 5 Å deep. Its two silanols are a vicinal pair, with no hydrogen bond. One top Si is strongly flattened, and may be unusually reactive.", "The energies here count from a higher, metastable form."], "by_how_much_each_binds_more_than_that_CCSD(T)_value_percent": {"RPA+rSE": 3, "RPA": -9, "r²SCAN+rVV10": 4, "rev-vdW-DF2": -6, "RPBE-D3": -14, "HSE06-D3": 4, "ωB97M-V": 8}, "parts_of_RPA+rSE_eV": {"without_correlation": -0.06, "RPA_correlation": -1.28, "single_excitations": -0.18}, "the_cluster": {"adsorption_energy_on_it_alone_eV": {"r²SCAN+rVV10": -0.98, "ωB97M-V": -0.98, "Hartree–Fock": 0.08, "MP2": -0.93, "RPA": -0.77, "RPA+rSE": -0.97, "CCSD(T)": -0.91}, "the_slab's_CCSD(T)_value_with_r²SCAN+rVV10_in_place_of_RPA+rSE_eV": -1.47, "whole_counterpoise_correction_of_extrapolated_MP2_eV": 0.021, "largest_T1_diagnostic": 0.013, "structure": {"about": "In Å, with z along the outward normal. The cluster's last 19 H are its caps.", "adsorbate": ["Si 0.00 0.00 0.00", "C 1.83 -0.31 0.04", "H 2.27 -0.16 -0.95", "H 2.03 -1.34 0.33", "H 2.35 0.34 0.74", "C -0.67 0.49 1.66", "H -1.72 0.79 1.58", "H -0.63 -0.37 2.33", "H -0.12 1.30 2.14", "C -1.00 -1.41 -0.67", "H -0.65 -1.71 -1.66", "H -2.05 -1.13 -0.73", "H -0.88 -2.25 0.02", "C 0.32 2.68 -0.41", "O -0.21 1.44 -0.98", "H -0.47 3.17 0.16", "H 0.65 3.31 -1.23", "H 1.16 2.42 0.23"], "cluster": ["Si -2.42 -3.95 -5.00", "Si 0.14 3.26 -4.98", "Si 1.18 -0.31 -4.11", "O 2.12 -1.51 -3.51", "O 0.10 2.51 -3.56", "O 0.00 0.16 -3.09", "Si -4.06 1.08 -2.70", "Si -0.94 1.55 -2.63", "O 4.34 -1.47 -2.13", "Si -3.03 3.81 -2.44", "Si 3.08 -2.45 -2.61", "O -4.21 2.64 -2.15", "O -1.69 3.01 -2.15", "Si 1.21 -4.68 -2.09", "O 1.95 -3.24 -1.65", "O -2.46 0.70 -2.48", "O -2.89 -4.23 -1.42", "H -2.65 -3.30 -1.48", "H -2.75 -4.52 -6.34", "H -1.24 -3.08 -5.20", "H -3.58 -3.15 -4.53", "H -2.13 -4.98 -3.97", "H 0.07 2.20 -6.02", "H 1.37 4.07 -5.13", "H -1.02 4.14 -5.24", "H 0.55 -0.87 -5.33", "H 2.14 0.76 -4.50", "H -4.29 0.82 -4.14", "H -5.17 0.24 -2.17", "H 5.00 -0.96 -2.61", "H -3.38 4.16 -3.84", "H -2.77 5.15 -1.87", "H 3.76 -3.63 -3.22", "H 1.53 -4.88 -3.53", "H -0.26 -4.88 -1.92", "H 1.80 -5.74 -1.24", "H -2.34 -4.84 -1.92"]}}, "run_times": ["r²SCAN+rVV10 and ωB97M-V on capped clusters or the free adsorbate, in a quadruple-zeta basis, in our DFT code (55 atoms): 11 s on one H100.", "r²SCAN+rVV10 and ωB97M-V on capped clusters or the free adsorbate, in a quadruple-zeta basis, in our DFT code (18 atoms): 7 s on one H200.", "MP2 on capped clusters or the adsorbate, in triple- and quadruple-zeta bases, in our DFT code (55 atoms): 200 s on one H100.", "MP2 on capped clusters or the adsorbate, in triple- and quadruple-zeta bases, in our DFT code (18 atoms): 12 s on one H200.", "the RPA on PBEsol's orbitals, for capped clusters or the adsorbate, in triple- and quadruple-zeta bases, in our DFT code (55 atoms): 165 s on one H100.", "the RPA on PBEsol's orbitals, for capped clusters or the adsorbate, in triple- and quadruple-zeta bases, in our DFT code (18 atoms): 15 s on one H200.", "CCSD(T) on capped clusters or the free adsorbate, in a triple-zeta basis, in our DFT code (55 atoms): 52 s on one H100.", "CCSD(T) on capped clusters or the free adsorbate, in a triple-zeta basis, in our DFT code (18 atoms): 11 s on one H200.", "the RPA on PBEsol's orbitals, in our DFT code (113 atoms): 87 s on one H100.", "the RPA on PBEsol's orbitals, in our DFT code (95 atoms): 83 s on one H200.", "the RPA on PBEsol's orbitals, for the free adsorbate, in our DFT code (18 atoms): 50 s on one H100."]}